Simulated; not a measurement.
{"formula": "GaSb", "crystal": "GaSb", "space_group": "F-43m", "property": "how much a point defect lowers the lattice thermal conductivity", "of": {"defect": "O on Sb's site", "site": "4c (0.25, 0.25, 0.25)", "charge": -1, "unpaired_electrons": 0, "guest's_distance_from_that_site_in_r²SCAN_Å": 0.81, "masses_amu": {"O": 16.0, "Sb": 121.8}, "1e20_per_cm3_as_percent_of_the_atoms": 0.29}, "series": ["Defects on Sb's site in GaSb, at a charge of −1, as scatterers of heat", "O on Sb's site in GaSb, at each charge, as a scatterer of heat", "O on Sb's site in different crystals, at a charge of −1, as a scatterer of heat"], "method": {"programs": "VASP 6.6.1 for the forces, phono3py 4.13 for three-phonon scattering and the Boltzmann equation, FourPhonon 1.3 for four-phonon scattering, and our own scripts for the sum over the three lowest branches, isotope scattering (by Tamura's formula), relaxations, force constants and T-matrix", "steps": ["The defect's spin and starting structure were taken from a separate search of ours in VASP, among several structures.", "It was relaxed in r²SCAN in supercells of 64 and 216 sites, and from r²SCAN's structure in HSE06 and in PBEsol in 64, each at that method's own lattice constants, in a uniform background charge. Since one k-point can distort a defect in the small supercell, r²SCAN relaxed it there with 4 symmetric ones, and the force that one alone then leaves was taken out of the other two methods' relaxations. Its distances and stretching constants are given for the large supercell in r²SCAN, and for the small one in the other two.", "In each of those, force constants were calculated for the guest and its first neighbours, and for any far-moved or spin-bearing atoms and their neighbours, by moves of ±0.02 Å, with symmetry used for equivalent atoms. In r²SCAN's small supercell that was done for the nearest 18 atoms, out to about the second neighbours, and every method takes the outer ones' part from there. HSE06 and PBEsol take the change from the small supercell to the large one from r²SCAN. Further out, to about 12 Å, the change in the force constants comes from the defect's strain and the pure crystal's third-order constants.", "Each phonon's rate of scattering is the T-matrix's, which holds to all orders for one defect in an endless crystal (after Mingo and others, 2010). It's averaged over the defect's orientations, multiplied by the concentration, and added to the phonon's other rates. A rate that is given for a frequency is a weighted mean over the phonons within about 12% of it, each scaled to it as the fourth power (or within about 20% and as the square, for the pure crystal's). So near a sharp resonance it can be far from the rate at that very frequency. Mass and bonds interfere, so their separate parts don't add up to the whole. A resonance here is a frequency at which one scattering channel's phase shift rises through an odd multiple of π/2, where that channel scatters as strongly as it can. It may be sharp or very broad, and is counted only if the shift goes on by at least 0.1π before it falls back. The shifts are found with the crystal's spectrum smoothed over about 0.2% of its highest frequency, so a resonance that needs a sharper feature of that spectrum, such as a flat band's edge, isn't counted. In 200 tests on coarser grids of frequencies and wavevectors, 96% gave the same result within 3%. In the others the lowest resonance moved by up to 60%, or was found on only one grid.", "The pure crystal was relaxed in each method, at 0 K and with no thermal expansion. HSE06's was relaxed in r²SCAN with the hybrid's change in the forces and stress added, as found in a supercell of 64 atoms.", "Its harmonic force constants come from moving each atom by ±0.02 Å, in r²SCAN in a supercell of 216 atoms. HSE06's and PBEsol's are those, plus the method's own difference from r²SCAN in 64 atoms. Each supercell has one k-point, away from Γ, and a cutoff of 420 eV. The host's Ga has its d shell in the PAW core. The dipoles' long-range part has VASP's Born charges in PBEsol, and the electronic permittivity in r²SCAN from our DFT code. It's multiplied by 1.07 in HSE06 and 0.92 in PBEsol, as fitted to their distant force constants.", "Its third- and fourth-order constants were fitted to the forces in small, randomly shaken supercells, in r²SCAN and in PBEsol. HSE06 has no fit of its own. It takes r²SCAN's, with the third order multiplied by 1.07, the ratio of the two methods' cubic forces in one shaken supercell.", "The conductivity is the lattice's alone, with three-phonon, four-phonon and natural isotope scattering, and is a mean over directions unless one is named. Relaxation times were summed over a mesh of 29,791 wavevectors, except in the three lowest branches, which our own script summed over 6,000 distinct ones that crowd towards Γ. There the three- and four-phonon rates are interpolated, with the three-phonon ones near Γ calculated on meshes two and four times as fine. For longer waves than were calculated, both are taken to fall as the square of the frequency. What the full solution of the Boltzmann equation adds to the relaxation times' result was taken from a mesh of 9,261 wavevectors, and the tunnelling between branches was added."], "known_error": "This method missed our pass mark against measurements at 300 K. For 11 impurities that give few free carriers, r²SCAN's added thermal resistivity is typically off by a factor of 1.6, either way, where the mark was 1.5. The worst three are off by 2.5 to 3, and the conductivity itself typically by 22%. Of 21 pairs of their samples that differ clearly, 15 are in the right order. A twelfth impurity gave no result. It's much worse for dopants that give free carriers. For five in Si, 3C-SiC and GaN, the measured added resistivity is typically four times r²SCAN's, and can be far more, probably because the carriers' own scattering is left out. So these values aren't those of a crystal with that many free carriers. The change in the force constants is cut off beyond the nearest atoms, in every method alike. Against r²SCAN's own forces for a frozen sound wave, on ten dopants, that put the bonds' part of the scattering off by about 10% in the middle of the acoustic band, and by a typical factor of 1.5 (2.7 at worst) at the lowest frequencies tested, either way. Against published calculations of 12 defects, r²SCAN's added resistivity is within 40% for nine. For three shallow dopants it's about two to four times smaller than theirs, which we haven't explained."}, "results": {"r²SCAN": {"mean_conductivity_at_300_K_without_free_carriers_W_per_m_K": {"pure": 36.0, "1e17 per cm³": 35.8, "1e18 per cm³": 34.6, "1e19 per cm³": 27.1, "1e20 per cm³": 12.5, "1e21 per cm³": 4.14}, "defects_per_cm3_that_lower_it_by": {"a tenth": 3e+18, "half": 4.1e+19}, "with_1e20_defects_per_cm3": {"fall_at_300_K_percent": 65, "added_thermal_resistivity_at_300_K_m_K_per_kW": 52, "conductivity_at_300_K_with_part_of_the_scattering_W_per_m_K": {"the change of mass alone": 27.0, "the change of the bonds alone": 11.8}, "other_conductivities_W_per_m_K": {"at 200 K": {"pure": 58.8, "with_defects": 16.1}, "at 400 K": {"pure": 25.2, "with_defects": 10.4}, "at 600 K": {"pure": 15.2, "with_defects": 7.82}, "with boundaries that limit free paths to 20 nm, at 300 K": {"pure": 4.6, "with_defects": 2.93}, "with boundaries that limit free paths to 100 nm, at 300 K": {"pure": 11.0, "with_defects": 5.08}, "with boundaries that limit free paths to 1000 nm, at 300 K": {"pure": 23.4, "with_defects": 8.19}}, "below_which_half_of_the_heat_is_carried_by_relaxation_times_at_300_K": {"frequency_THz": {"pure": 1.2}, "free_path_nm": {"pure": 530}}, "mean_scattering_rates_of_phonons_at_300_K_per_ns": {"0.5 THz": {"by_the_defects": 0.43, "by_their_mass_alone": 0.04, "by_their_bonds_alone": 0.4, "in_the_pure_crystal": 1.8}, "1 THz": {"by_the_defects": 11, "by_their_mass_alone": 0.69, "by_their_bonds_alone": 12, "in_the_pure_crystal": 2.5}, "1.5 THz": {"by_the_defects": 61, "by_their_mass_alone": 6.2, "by_their_bonds_alone": 74, "in_the_pure_crystal": 15}, "2 THz": {"by_the_defects": 110, "by_their_mass_alone": 28, "by_their_bonds_alone": 110, "in_the_pure_crystal": 44}}}, "lowest_resonance": {"frequency_THz": 1.5}, "the_guest's_neighbours": [{"to": "2 Ga", "distance_Å": 1.97, "stretching_constant_eV_per_Å2": 5.6}, {"to": "1 Ga", "distance_Å": 2.0, "stretching_constant_eV_per_Å2": 4.3}, {"to": "1 Ga", "distance_Å": 3.38, "stretching_constant_eV_per_Å2": 0.3}], "Sb's_neighbours_in_the_pure_crystal": [{"to": "4 Ga", "distance_Å": 2.66, "stretching_constant_eV_per_Å2": 5.1}], "principal_stiffnesses_against_moving_that_atom_alone_eV_per_Å2": {"O": [2.5, 10.1, 12.1], "Sb in the pure crystal": [9.4, 9.4, 9.4]}}, "PBEsol": {"mean_conductivity_at_300_K_without_free_carriers_W_per_m_K": {"pure": 29.6, "1e17 per cm³": 29.4, "1e18 per cm³": 28.0, "1e19 per cm³": 21.0, "1e20 per cm³": 9.8, "1e21 per cm³": 3.33}, "defects_per_cm3_that_lower_it_by": {"a tenth": 2.1e+18, "half": 3.4e+19}, "with_1e20_defects_per_cm3": {"fall_at_300_K_percent": 67, "added_thermal_resistivity_at_300_K_m_K_per_kW": 68, "conductivity_at_300_K_with_part_of_the_scattering_W_per_m_K": {"the change of mass alone": 22.7, "the change of the bonds alone": 9.37}, "other_conductivities_W_per_m_K": {"at 200 K": {"pure": 49.8, "with_defects": 12.7}, "at 400 K": {"pure": 20.4, "with_defects": 8.05}, "at 600 K": {"pure": 11.8, "with_defects": 5.94}, "with boundaries that limit free paths to 20 nm, at 300 K": {"pure": 4.13, "with_defects": 2.55}, "with boundaries that limit free paths to 100 nm, at 300 K": {"pure": 9.46, "with_defects": 4.12}, "with boundaries that limit free paths to 1000 nm, at 300 K": {"pure": 19.6, "with_defects": 6.27}}, "below_which_half_of_the_heat_is_carried_by_relaxation_times_at_300_K": {"frequency_THz": {"pure": 1.2}, "free_path_nm": {"pure": 420}}, "mean_scattering_rates_of_phonons_at_300_K_per_ns": {"0.5 THz": {"by_the_defects": 0.79, "by_their_mass_alone": 0.048, "by_their_bonds_alone": 0.77, "in_the_pure_crystal": 1.9}, "1 THz": {"by_their_mass_alone": 0.89, "in_the_pure_crystal": 3.7}, "1.5 THz": {"by_the_defects": 73, "by_their_mass_alone": 8.4, "by_their_bonds_alone": 80, "in_the_pure_crystal": 24}, "2 THz": {"by_the_defects": 110, "by_their_mass_alone": 31, "by_their_bonds_alone": 110, "in_the_pure_crystal": 53}}}, "lowest_resonance": {"frequency_THz": 1.2}, "the_guest's_neighbours": [{"to": "2 Ga", "distance_Å": 1.98}, {"to": "1 Ga", "distance_Å": 2.01}, {"to": "1 Ga", "distance_Å": 3.4}], "Sb's_neighbours_in_the_pure_crystal": [{"to": "4 Ga", "distance_Å": 2.65, "stretching_constant_eV_per_Å2": 5.1}], "principal_stiffnesses_against_moving_that_atom_alone_eV_per_Å2": {"O": [1.8, 10.0, 12.4], "Sb in the pure crystal": [9.0, 9.0, 9.0]}}}, "structure": {"host": {"cell_in_Å": {"r²SCAN": {"a": 6.136}, "PBEsol": {"a": 6.127}}, "sites_in_r²SCAN": [["Ga", "4a", 0.0, 0.0, 0.0], ["Sb", "4c", 0.25, 0.25, 0.25]], "starting_structure": "a calculated one from the Materials Project"}, "the_guest's_place_in_r²SCAN_as_fractions_of_the_cell": [0.203, 0.203, 0.364], "nearby_atoms_in_r²SCAN_in_Å_from_the_guest_with_x_along_a_and_y_in_the_plane_of_a_and_b": [["O", 0.0, 0.0, 0.0], ["Ga", 1.43, -1.06, 0.84], ["Ga", -1.06, 1.43, 0.84], ["Ga", -0.13, -0.13, -2.0], ["Ga", 1.65, 1.66, -2.45], ["Sb", 0.18, -2.82, 2.38], ["Sb", -2.82, 0.18, 2.38], ["Sb", -2.6, -2.6, -0.85], ["Sb", 3.25, 0.3, 2.32], ["Sb", 0.3, 3.25, 2.32], ["Sb", 3.18, -2.61, -0.66], ["Sb", -2.61, 3.18, -0.67], ["Ga", -1.29, -1.28, 3.96], ["Sb", 0.28, -2.54, -3.56], ["Sb", -2.55, 0.28, -3.56], ["Ga", -1.37, -4.27, 0.77], ["Ga", -4.27, -1.37, 0.77], ["Sb", 3.21, 3.21, -0.8], ["Ga", 1.83, 1.84, 3.94]]}, "notes": {"on all the methods": ["These values are for this defect alone, spread at random, with no clusters or precipitates. The higher concentrations may be far more than the crystal can dissolve.", "A charged defect comes with free carriers or with other defects that balance its charge, and their own scattering is left out, as is any heat that carriers conduct. For a shallow dopant, the free carriers can scatter more than the dopant does.", "The charge's pull on the ions is included only within the supercell. In 16 tests in r²SCAN, carrying it on to 11 Å by Coulomb's law typically raised the added resistivity by about 10% (from −4 to +21%), so it's probably a little low here, unless other charges screen that pull. The rates at the lowest frequencies typically rose by half, and at most nearly threefold, while some others fell. In 56 more tests it moved the lowest resonance by over 10% in about a tenth, and at most by a factor of two.", "In r²SCAN the guest has moved 0.8 Å off the site of the Sb that it replaces, so it isn't a plain substitution.", "Spin–orbit coupling is left out.", "In r²SCAN, the added resistivity at 1e20 per cm³ changes by 2% without the finest mesh of wavevectors, by relaxation times, and by 0.16% if the second neighbours' own force constants come from the strain alone.", "In the small supercell, one k-point leaves a force of up to 0.13 eV/Å in r²SCAN on the structure that was relaxed with several. So the defect feels its periodic images strongly there, and the other methods' differences from r²SCAN are less sure.", "The pure crystal's band gap closes, or nearly so, at Γ in PBEsol. The supercells' k-points avoid Γ, and have a gap.", "The pure crystal's own force constants and scattering rates were calculated once beforehand, in 258 core-hours, which the runs below leave out.", "VASP prints its BRMIX warning once in a charged cell's first, rough run, since that starts from neutral atoms' density. That one is harmless."], "on PBEsol": ["Its highest filled level lies only 0.31 eV below the lowest empty one of that spin. The force constants are sensitive to that gap, and phonons may also scatter by exciting the electrons, which is left out."]}, "run_times": ["r²SCAN relaxation in VASP, 3 runs (64 to 216 atoms): 606 to 1,891 s each on 32 vCPUs (AMD EPYC, Intel Xeon).", "r²SCAN relaxation in VASP (64 atoms): 93 s on 16 vCPUs (AMD EPYC).", "r²SCAN force constants in VASP, 2 runs (64 atoms): 769 to 2,634 s each on 16 vCPUs (AMD EPYC).", "the change in the force constants, and the supercell's stability, 4 runs: 2 s each on 4 vCPUs (AMD EPYC, Intel Xeon).", "r²SCAN force constants in VASP, 9 runs (216 atoms): 1,479 to 2,260 s each on 32 vCPUs (AMD EPYC, Intel Xeon).", "the T-matrix, and the Boltzmann equation in phono3py, 3 runs: 288 to 301 s each on 16 vCPUs (Intel Xeon).", "the scattering's phase shifts, for any resonances, 3 runs: 82 to 122 s each on 16 vCPUs (AMD EPYC).", "HSE06 relaxation in VASP (64 atoms): 567 s on 16 vCPUs (AMD EPYC).", "HSE06 force constants in VASP, 3 runs (64 atoms): 1,921 to 2,162 s each on 16 vCPUs (AMD EPYC).", "PBEsol relaxation in VASP (64 atoms): 141 s on 16 vCPUs (AMD EPYC).", "PBEsol force constants in VASP (64 atoms): 1,002 s on 16 vCPUs (AMD EPYC)."]}